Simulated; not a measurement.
{"formula": "HfPtAl", "space_group": "P-62c", "property": "orbital make-up of the electronic states", "method": {"name": "r²SCAN, with Löwdin's projections of the states", "program": "our DFT code", "known_error": "In our tests on 61 crystals, our DFT code and VASP agreed within 0.05 eV on a centre and 1 point on a share nine times in ten, but another choice of orbitals often changes a share by 10 to 60% of itself, and typically moves a centre by 0.1 eV, or by 0.3 for an early metal's d and 0.7 for a metal's p."}, "notes": ["Our DFT code projects the states on free atoms' orbitals, made orthogonal by Löwdin's method, and our own script averages over energy, so counts and shares are approximate.", "A shell's centre is the mean energy of the middle 80% of its filled states, over all its element's atoms, and its marks are the means around their 10% and 90% points. Its count includes its share of the bonds, so a formally empty shell has one too.", "Energies are from the Fermi level, and states are counted down to −12 eV, or −17 for Hf 5d and Al 3p. A shell may have gaps between its marks, so its centre is a mean and needn't be a level. Weight in a distant band can pull a mark far out, and the centre too.", "Densities of states are of both spins, and are converged to about 5%, except beside narrow peaks and in dips. Those at the Fermi level are averaged over about 0.1 eV, so beside a steep edge they take in its tail.", "The rest of the states lies in shells that aren't named, such as most elements' outer s, or in no orbital, as between the atoms. Most metals' empty p shells aren't projected on, so their neighbours' counts and shares take in part of that weight.", "These states are calculated without spin–orbit coupling, which would split Hf 5d and Pt 5d."], "caution": "The crystal's structure or ground state is in some doubt; see the notes after the results.", "values": {"filled_shells": {"Hf 5d": {"electrons_per_atom": 3.0, "centre_eV": -2.87, "lower_mark_eV": -6.1, "upper_mark_eV": -0.4}, "Pt 5d": {"electrons_per_atom": 8.8, "centre_eV": -4.37, "lower_mark_eV": -5.7, "upper_mark_eV": -2.7}, "Al 3p": {"electrons_per_atom": 2.4, "centre_eV": -3.4, "lower_mark_eV": -7.1, "upper_mark_eV": -0.5}}, "states_at_the_fermi_level_per_eV_per_atom": 0.56, "mean_states_per_eV_per_atom_in_ranges_from_the_fermi_level": {"−1.5 to 0 eV": 0.57, "−0.3 to 0 eV": 0.43, "0 to 0.3 eV": 0.25, "0 to 1.5 eV": 0.48}, "shares_at_the_fermi_level_percent": {"Hf 5d": 54, "Al 3p": 20, "Pt 5d": 13, "the rest": 13}, "states_at_the_fermi_level_per_eV_per_atom_of_its_element": {"Hf 5d": 0.9, "Pt 5d": 0.22, "Al 3p": 0.33}}, "structure": {"cell": {"a": 7.093, "c": 7.175}, "sites": [["Hf", "6h", 0.021, 0.4137, 0.25], ["Pt", "2b", 0, 0, 0.25], ["Pt", "4f", "1/3", "2/3", 0.5292], ["Al", "6g", 0.7413, 0, 0]], "relaxed_in": "r²SCAN", "starting_structure": "a calculated one from the Materials Project"}, "ground_state": {"method": "r²SCAN", "program": "our DFT code", "energy_above_hull_meV_per_atom": 0, "magnetic_order": "none"}, "notes_on_the_results": {"notes": ["Within 1.5 eV of the Fermi level the density of states, per eV and atom and averaged over about 0.1 eV, is highest (0.86) at +1.40 eV. Within 1.5 eV of the Fermi level it is lowest (0.084) at +0.30 eV.", "The remaining notes are on the crystal's structure and ground state.", "Spin–orbit coupling takes the ground state's density of states at the Fermi level from 0.56 to 0.40 per eV per atom. So large a change may come from a sharp peak, and is then unreliable."]}, "run_times": {"this_property": ["Our DFT code, r²SCAN single point with density of states (18 atoms, 180 k-points, 1,089-point k-mesh for the density of states): 45 s on 16 vCPUs (AMD EPYC)."]}}